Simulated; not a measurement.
{"formula": "YGa", "space_group": "Cmcm", "property": "relaxed structure and ground state", "method": {"name": "BLYP", "program": "dft", "in_general": "The crystal is relaxed with density functional theory in a plane-wave PAW code, using BLYP, a GGA functional, with spin. DFT starts from a learned potential's guess (PET-MAD or PET-OMat) where that lies near the starting structure, and from the starting structure too where the guess goes far. A few collinear magnetic orders are tried wherever a moment survives, and the relaxation keeps the starting symmetry unless such an order lowers it. All this is at 0 K, for perfectly ordered crystals, without zero-point energy, spin–orbit coupling, a Hubbard U or long-range dispersion forces."}, "structure": {"cell": {"a": 4.416, "b": 10.997, "c": 4.124}, "sites": [["Y", "4c", 0, 0.1376, 0.25], ["Ga", "4c", 0, 0.4212, 0.25]], "relaxed_in": "BLYP", "starting_structure": "a measured one from the Crystallography Open Database", "before_relaxation": {"space_group": "Cmcm", "cell": {"a": 4.302, "b": 10.86, "c": 4.073}, "sites": [["Y", "4c", 0, 0.138, 0.25], ["Ga", "4c", 0, 0.417, 0.25]]}}, "values": {"volume_Å3_per_atom": 25.04, "density_g_per_cm3": 5.26, "formation_energy_eV_per_atom": -0.639, "band_gap_eV": 0.0, "magnetic_order": "none"}, "measured": ["Measured at an unlisted temperature: a = 4.302 Å, b = 10.860 Å and c = 4.073 Å (Schob and Parthé, Acta Crystallographica 19, 214, 1965; COD 2310244). The relaxed volume is 5.2% larger. In the measured cell, the relaxed fractional coordinates put every atom within 0.05 Å of its measured place."], "notes_on_the_results": {"notes": ["Relaxed YGa: space group Cmcm, 4 atoms in the primitive cell, 25.04 Å³ per atom, 5.26 g/cm³", "Neighbours: Y has 7 Ga (4 at 3.09, 1 at 3.12 and 2 at 3.25 Å) and 2 Y at 3.66 Å. Ga has 2 Ga at 2.69 Å (100° apart) and 7 Y (4 at 3.09, 1 at 3.12 and 2 at 3.25 Å).", "Formation energy: −0.639 eV per atom, from hcp Y (space group P6_3/mmc) and α-Ga (space group Cmce).", "Magnetism: no moments. No lower state came from starting with parallel or opposed spins.", "Band gap (BLYP): none, so it is a metal. The density of states at the Fermi level, averaged over about 0.1 eV, is 0.93 per eV per atom."]}, "run_times": {"this_calculation": ["BLYP single point, 14 runs: from 4 s (4 atoms, 120 k-points, spin-polarised) to 17 s (8 atoms, 168 k-points, spin-polarised, light settings) on 4 vCPUs, summing to 2.2 min.", "BLYP single point, 2 runs (8 atoms, 192 k-points, spin-polarised, light settings): 4 to 8 s each on 16 vCPUs (AMD EPYC).", "BLYP relaxation (4 atoms, 400 k-points, 5 steps): 7 s on 4 vCPUs (AMD EPYC).", "BLYP relaxation (4 atoms, 2,048 k-points, 4 steps): 12 s on 16 vCPUs (AMD EPYC).", "BLYP single point with band energies (4 atoms, 480 k-points, bands at 347 k-points): 13 s on 4 vCPUs (Intel Xeon).", "Together these used 17 vCPU-minutes."]}}